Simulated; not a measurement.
{"formula": "SrCaHf2O6", "space_group": "Pmc2_1", "property": "second-order optical susceptibility", "method": {"name": "r²SCAN perturbation theory to third order, for the electrons at low frequency with the ions held", "program": "The DFT code, with our own scripts for the figures over directions", "known_error": "In our tests on 17 crystals with gaps over 1.5 eV in r²SCAN, a main entry was typically 15% from the one measured with infrared light and at worst 3 times it, in NaNO₂, and small entries were far rougher."}, "notes": ["The response has local fields but no excitons, and keeps r²SCAN's own gap, which is about 4.9 eV on its k-mesh, though a mesh can miss the band edges.", "d is half of χ⁽²⁾, in Voigt's notation with x, y and z along a, b and c. Symmetry, and Kleinman's at low frequency, gives the entries that aren't listed, and all change sign in the inverted crystal.", "A powder's d is Kurtz and Perry's root mean square over orientations, which ignores phase matching. The largest d is a size, without its sign.", "Miller's ratio is the powder's d over the cube of the mean linear susceptibility.", "The values leave out spin–orbit coupling.", "The remaining notes are on the crystal's structure and ground state.", "The gap in r²SCAN is typically 20 to 30% too narrow, by our tests."], "structure": {"cell": {"a": 8.074, "b": 5.661, "c": 5.77}, "sites": [["Sr", "2a", 0, 0.2396, 0], ["Ca", "2b", 0.5, 0.2573, 0.0815], ["Hf", "4c", 0.2549, 0.2489, 0.5367], ["O", "2a", 0, 0.3242, 0.5529], ["O", "2b", 0.5, 0.1512, 0.4994], ["O", "4c", 0.2118, 0.0429, 0.244], ["O", "4c", 0.3031, 0.4548, 0.8301]], "relaxed_in": "r²SCAN", "starting_structure": "a calculated one from the Alexandria database"}, "values": {"powder_d_pm_per_V": 0.17, "largest_d_with_pump_and_harmonic_polarised_alike_pm_per_V": 0.3, "light_polarised_for_that_d": "at θ = 52° from z and φ = 0° from x", "d_pm_per_V": {"d31": -0.24, "d33": -0.1, "d32": 0.0}, "refractive_indices_for_light_polarised": {"along a": 2.015, "along b": 2.025, "along c": 2.023}, "miller_ratio_pm_per_V": 0.006}, "ground_state": {"method": "r²SCAN", "program": "dft", "energy_above_hull_meV_per_atom": 10, "magnetic_order": "none"}, "run_times": {"this_property": ["r²SCAN DFPT Raman tensors and χ⁽²⁾ with their ground state (20 atoms, 18 k-points, 48-point k-mesh for the density and further k-points of its own for the field's response): 5.5 min on 16 vCPUs (Intel Xeon)."]}}